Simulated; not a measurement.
{"formula": "BaCaGa4", "space_group": "Imm2", "property": "Bader charges", "method": {"name": "r²SCAN, with Bader's analysis of the density", "program": "our DFT code", "known_error": "In our tests on over 100 crystals, our DFT code's and VASP's mean charges of an element differed by 0.01 e in the median, and by about 0.3 e at most, in perchlorates, where our DFT code's match a calculation with all the electrons."}, "notes": ["Sites are numbered by element in the order of the structure's list, and are given only where an element's atoms differ by 0.05 e or more.", "A Bader charge is not an oxidation state: in a salt it's usually smaller, and in an alloy it also counts how the atoms share the space.", "Our own script averages the atoms' charges, and gives any maximum of the density on a bond between two like atoms of a non-metal or metalloid to those atoms.", "Electrons between the atoms, as in an electride, count as an atom's unless the density has a maximum there."], "structure": {"cell": {"a": 4.726, "b": 7.91, "c": 7.586}, "sites": [["Ba", "2a", 0, 0, 0], ["Ca", "2b", 0, 0.5, 0.0985], ["Ga", "4d", 0, 0.1774, 0.4144], ["Ga", "4d", 0, 0.3266, 0.7306]], "relaxed_in": "r²SCAN", "starting_structure": "a calculated one from the Alexandria database"}, "values": {"mean_charges_e": {"Ba": 1.1, "Ca": 1.34, "Ga": -0.61}, "charges_of_unlike_sites_e": {"Ga1": -0.66, "Ga2": -0.56}, "mean_basin_volumes_Å3": {"Ba": 26.6, "Ca": 15.6, "Ga": 24.9}}, "ground_state": {"method": "r²SCAN", "program": "our DFT code", "energy_above_hull_meV_per_atom": 56, "magnetic_order": "none"}, "run_times": {"this_property": ["Our DFT code, r²SCAN single point with Bader charges (6 atoms, 720 k-points): 19 s on 4 vCPUs (AMD EPYC)."]}}